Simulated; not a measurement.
{"series": "Au in the voids of amorphous conductors", "what_changes": "the host", "about": "These values are gathered from the members' own records, and the series may have further members that aren't given here. A pair of members is compared in the methods that have both. The methods disagree on it if two put it in opposite orders, each by more than any stated margin, and it's otherwise too close to tell if one is within that margin. Signs are counted likewise. A percentage is null where the mean size is within the margin. Agreement between methods doesn't show that they're right.", "quantities": [{"quantity": "the mean solution energy of an extra atom that was put into a void, against its element, in eV", "methods_and_checks": [{"for": ["amorphous Al₆₀Ti₄₀", "amorphous Co₅₀Ta₅₀", "amorphous Co₅₀Ti₅₀", "amorphous Co₅₀Zr₅₀", "amorphous Co₅₅W₄₅", "amorphous Co₈₉Zr₁₁", "amorphous Cu₅₀Ta₅₀", "amorphous Cu₅₀Zr₅₀", "amorphous Ir₄₅Ta₅₅", "amorphous Ni₅₀Ta₅₀", "amorphous Ni₅₀Zr₅₀", "amorphous Ni₅₅W₄₅", "amorphous Ni₆₀Nb₄₀", "amorphous Ru₅₀Ta₅₀", "amorphous Ru₅₀Ti₅₀", "amorphous Ru₅₀Zr₅₀", "amorphous Ru₇₀Ta₃₀", "amorphous Ti₆₀Ni₄₀", "amorphous Zr₆₁Ni₃₉"], "about": "Plane-wave PAW DFT, on paths that a learned potential proposed, in cells of 100 to 120 atoms that learned potentials quenched. The other methods are single points on them, and PBEsol's and RPBE's are scaled to their own volumes. This missed its check. In 16 scored cases in glasses of metals alone, the main method's mean barrier was on average 48% from the measured activation energy of diffusion (Hahn et al., 1987; Dörner and Mehrer, 1991; Sharma et al., 1994; Faupel et al., 2003; Rigoni et al., 2024), and too low in all, where our mark was 20%. So these single hops' barriers and rates shouldn't be taken for those of long-range diffusion. Changes between guests in one glass were off by a mean of 0.18 eV, or 65% of their measured size, and 8 of the 8 over 0.3 eV had the right sign. Ag's mean barrier in CuZr was 32% over a doubtful measurement that we had set aside beforehand. No solution energy was checked. Sites differ, so in nitrides and carbides a case's mean solution energy has a standard error of about 0.24 eV (34% of its typical size), and its mean barrier one of 0.23 eV (18%). In other hosts those are 0.16 eV (26%) and 0.18 eV (16%)."}, {"for": ["amorphous Co₂₀Fe₆₀B₂₀", "amorphous Co₆₉W₁₄P₁₇", "amorphous Fe₄₀Ni₄₀B₂₀", "amorphous Ni₈₀P₂₀", "amorphous Pd₇₈Cu₆Si₁₆", "amorphous Pd₈₀Si₂₀", "amorphous Ru₇₂B₂₈", "amorphous Ru₈₀P₂₀"], "about": "Plane-wave PAW DFT, on paths that a learned potential proposed, in cells of 100 to 120 atoms that learned potentials quenched. The other methods are single points on them, and PBEsol's and RPBE's are scaled to their own volumes. This missed its check. In 16 scored cases in Pd–Cu–Si and Fe–Ni–B glasses, the main method's mean barrier was on average 58% from the measured activation energy of diffusion (as tabulated by Faupel et al., Rev. Mod. Phys., 2003), and too low in all, where our mark was 25%. So these single hops' barriers and rates shouldn't be taken for those of long-range diffusion. Changes between guests in one glass were off by a mean of 0.84 eV, or 95% of their measured size, and 29 of the 45 over 0.3 eV had the right sign. No solution energy was checked. Sites differ, so in nitrides and carbides a case's mean solution energy has a standard error of about 0.24 eV (34% of its typical size), and its mean barrier one of 0.23 eV (18%). In other hosts those are 0.16 eV (26%) and 0.18 eV (16%)."}, {"for": ["amorphous Hf₄₁Si₁₁N₄₈", "amorphous MoN", "amorphous Mo₂C", "amorphous Mo₃₆Si₁₈N₄₆", "amorphous NbN", "amorphous Ru₃₇Ta₃₇N₂₆", "amorphous Ru₄₆W₂₈N₂₆", "amorphous TaB₂", "amorphous TaC", "amorphous TaN", "amorphous Ta₂N", "amorphous Ta₃₆Si₁₄N₅₀", "amorphous Ta₃₉Al₁₄N₄₇", "amorphous Ta₄N", "amorphous Ta₄N₅", "amorphous Ta₄₀W₃₅Si₂₅", "amorphous Ta₅₀C₂₅N₂₅", "amorphous Ta₅₀N₃₂O₁₈", "amorphous Ta₅₀Si₂₀N₃₀", "amorphous Ta₇₅Si₂₅", "amorphous TiB₂", "amorphous TiN", "amorphous TiSi", "amorphous Ti₃₅Al₁₅N₅₀", "amorphous Ti₃₅Si₂₂N₄₃", "amorphous Ti₃₇Al₂₇C₃₆", "amorphous Ti₃₈B₂₅N₃₇", "amorphous Ti₄₂C₁₇N₄₁", "amorphous Ti₄₂Si₈N₅₀", "amorphous Ti₄₇N₃₃O₂₀", "amorphous VN", "amorphous WN", "amorphous WSi₂", "amorphous W₂C", "amorphous W₂N", "amorphous W₃₆Si₁₄N₅₀", "amorphous W₃₉Si₂₃N₃₈", "amorphous W₄N", "amorphous W₅₀Si₂₀N₃₀", "amorphous W₆₄B₂₀N₁₆", "amorphous ZrB₂", "amorphous Zr₄₁Si₁₁N₄₈"], "about": "Plane-wave PAW DFT, on paths that a learned potential proposed, in cells of 100 to 120 atoms that learned potentials quenched. The other methods are single points on them, and PBEsol's and RPBE's are scaled to their own volumes. This missed its check. It rests on three loose measurements of Cu's activation energy, with a mark of 25% on average. The last probably includes the energy of solution, and our mean top over the element is 58% under it. We found no value that we could use for amorphous Ta–N, Ta–Si–N, Ti–Si–N, W–N or a carbide. In 32 scored cases in metallic glasses the same barrier was on average 53% off, and too low in all. So these single hops' barriers and rates shouldn't be taken for those of long-range diffusion. No solution energy was checked. Sites differ, so in nitrides and carbides a case's mean solution energy has a standard error of about 0.24 eV (34% of its typical size), and its mean barrier one of 0.23 eV (18%). In other hosts those are 0.16 eV (26%) and 0.18 eV (16%)."}]}, {"quantity": "the mean barrier of the lowest single hop that was found from where it came to rest, in eV", "methods_and_checks": [{"for": ["amorphous Al₆₀Ti₄₀", "amorphous Co₅₀Ta₅₀", "amorphous Co₅₀Ti₅₀", "amorphous Co₅₀Zr₅₀", "amorphous Co₅₅W₄₅", "amorphous Co₈₉Zr₁₁", "amorphous Cu₅₀Ta₅₀", "amorphous Cu₅₀Zr₅₀", "amorphous Ir₄₅Ta₅₅", "amorphous Ni₅₀Ta₅₀", "amorphous Ni₅₀Zr₅₀", "amorphous Ni₅₅W₄₅", "amorphous Ni₆₀Nb₄₀", "amorphous Ru₅₀Ta₅₀", "amorphous Ru₅₀Ti₅₀", "amorphous Ru₅₀Zr₅₀", "amorphous Ru₇₀Ta₃₀", "amorphous Ti₆₀Ni₄₀", "amorphous Zr₆₁Ni₃₉"], "about": "Plane-wave PAW DFT, on paths that a learned potential proposed, in cells of 100 to 120 atoms that learned potentials quenched. The other methods are single points on them, and PBEsol's and RPBE's are scaled to their own volumes. This missed its check. In 16 scored cases in glasses of metals alone, the main method's mean barrier was on average 48% from the measured activation energy of diffusion (Hahn et al., 1987; Dörner and Mehrer, 1991; Sharma et al., 1994; Faupel et al., 2003; Rigoni et al., 2024), and too low in all, where our mark was 20%. So these single hops' barriers and rates shouldn't be taken for those of long-range diffusion. Changes between guests in one glass were off by a mean of 0.18 eV, or 65% of their measured size, and 8 of the 8 over 0.3 eV had the right sign. Ag's mean barrier in CuZr was 32% over a doubtful measurement that we had set aside beforehand. No solution energy was checked. Sites differ, so in nitrides and carbides a case's mean solution energy has a standard error of about 0.24 eV (34% of its typical size), and its mean barrier one of 0.23 eV (18%). In other hosts those are 0.16 eV (26%) and 0.18 eV (16%)."}, {"for": ["amorphous Co₂₀Fe₆₀B₂₀", "amorphous Co₆₉W₁₄P₁₇", "amorphous Fe₄₀Ni₄₀B₂₀", "amorphous Ni₈₀P₂₀", "amorphous Pd₇₈Cu₆Si₁₆", "amorphous Pd₈₀Si₂₀", "amorphous Ru₇₂B₂₈", "amorphous Ru₈₀P₂₀"], "about": "Plane-wave PAW DFT, on paths that a learned potential proposed, in cells of 100 to 120 atoms that learned potentials quenched. The other methods are single points on them, and PBEsol's and RPBE's are scaled to their own volumes. This missed its check. In 16 scored cases in Pd–Cu–Si and Fe–Ni–B glasses, the main method's mean barrier was on average 58% from the measured activation energy of diffusion (as tabulated by Faupel et al., Rev. Mod. Phys., 2003), and too low in all, where our mark was 25%. So these single hops' barriers and rates shouldn't be taken for those of long-range diffusion. Changes between guests in one glass were off by a mean of 0.84 eV, or 95% of their measured size, and 29 of the 45 over 0.3 eV had the right sign. No solution energy was checked. Sites differ, so in nitrides and carbides a case's mean solution energy has a standard error of about 0.24 eV (34% of its typical size), and its mean barrier one of 0.23 eV (18%). In other hosts those are 0.16 eV (26%) and 0.18 eV (16%)."}, {"for": ["amorphous Hf₄₁Si₁₁N₄₈", "amorphous MoN", "amorphous Mo₂C", "amorphous Mo₃₆Si₁₈N₄₆", "amorphous NbN", "amorphous Ru₃₇Ta₃₇N₂₆", "amorphous Ru₄₆W₂₈N₂₆", "amorphous TaB₂", "amorphous TaC", "amorphous TaN", "amorphous Ta₂N", "amorphous Ta₃₆Si₁₄N₅₀", "amorphous Ta₃₉Al₁₄N₄₇", "amorphous Ta₄N", "amorphous Ta₄N₅", "amorphous Ta₄₀W₃₅Si₂₅", "amorphous Ta₅₀C₂₅N₂₅", "amorphous Ta₅₀N₃₂O₁₈", "amorphous Ta₅₀Si₂₀N₃₀", "amorphous Ta₇₅Si₂₅", "amorphous TiB₂", "amorphous TiN", "amorphous TiSi", "amorphous Ti₃₅Al₁₅N₅₀", "amorphous Ti₃₅Si₂₂N₄₃", "amorphous Ti₃₇Al₂₇C₃₆", "amorphous Ti₃₈B₂₅N₃₇", "amorphous Ti₄₂C₁₇N₄₁", "amorphous Ti₄₂Si₈N₅₀", "amorphous Ti₄₇N₃₃O₂₀", "amorphous VN", "amorphous WN", "amorphous WSi₂", "amorphous W₂C", "amorphous W₂N", "amorphous W₃₆Si₁₄N₅₀", "amorphous W₃₉Si₂₃N₃₈", "amorphous W₄N", "amorphous W₅₀Si₂₀N₃₀", "amorphous W₆₄B₂₀N₁₆", "amorphous ZrB₂", "amorphous Zr₄₁Si₁₁N₄₈"], "about": "Plane-wave PAW DFT, on paths that a learned potential proposed, in cells of 100 to 120 atoms that learned potentials quenched. The other methods are single points on them, and PBEsol's and RPBE's are scaled to their own volumes. This missed its check. It rests on three loose measurements of Cu's activation energy, with a mark of 25% on average. The last probably includes the energy of solution, and our mean top over the element is 58% under it. We found no value that we could use for amorphous Ta–N, Ta–Si–N, Ti–Si–N, W–N or a carbide. In 32 scored cases in metallic glasses the same barrier was on average 53% off, and too low in all. So these single hops' barriers and rates shouldn't be taken for those of long-range diffusion. No solution energy was checked. Sites differ, so in nitrides and carbides a case's mean solution energy has a standard error of about 0.24 eV (34% of its typical size), and its mean barrier one of 0.23 eV (18%). In other hosts those are 0.16 eV (26%) and 0.18 eV (16%)."}], "members": [{"member": "amorphous Al₆₀Ti₄₀"}, {"member": "amorphous Co₂₀Fe₆₀B₂₀"}, {"member": "amorphous Co₅₀Ta₅₀"}, {"member": "amorphous Co₅₀Ti₅₀"}, {"member": "amorphous Co₅₀Zr₅₀"}, {"member": "amorphous Co₅₅W₄₅"}, {"member": "amorphous Co₆₉W₁₄P₁₇"}, {"member": "amorphous Co₈₉Zr₁₁"}, {"member": "amorphous Cu₅₀Ta₅₀", "note": "In 5 of 6 places it took a host atom's site.", "RPBE": 1.25}, {"member": "amorphous Cu₅₀Zr₅₀", "note": "In 3 of 6 places it took a host atom's site. Its record has doubts on 2 of 6 places.", "r²SCAN": 0.94, "PBEsol": 0.92, "RPBE": 0.86}, {"member": "amorphous Fe₄₀Ni₄₀B₂₀"}, {"member": "amorphous Hf₄₁Si₁₁N₄₈", "note": "In 3 of 5 places it took a host atom's site.", "r²SCAN": 1.54, "RPBE": 1.39}, {"member": "amorphous Ir₄₅Ta₅₅", "note": "In 2 of 6 places it took a host atom's site.", "PBEsol": 1.84, "RPBE": 1.68}, {"member": "amorphous MoN", "RPBE": 1.75}, {"member": "amorphous Mo₂C", "note": "In 1 of 6 places it took a host atom's site. Its record has doubts on 2 of 6 places.", "r²SCAN": 1.29, "PBEsol": 1.3, "RPBE": 1.2}, {"member": "amorphous Mo₃₆Si₁₈N₄₆"}, {"member": "amorphous NbN", "note": "In 1 of 6 places it took a host atom's site. Its record has doubts on 3 of 6 places.", "PBEsol": 2.67, "RPBE": 2.4}, {"member": "amorphous Ni₅₀Ta₅₀", "note": "In 5 of 6 places it took a host atom's site. Its record has doubts on 1 of 6 places.", "r²SCAN": 2.15, "PBEsol": 2.15, "RPBE": 1.94}, {"member": "amorphous Ni₅₀Zr₅₀", "note": "In 4 of 6 places it took a host atom's site. Its record has doubts on 1 of 6 places.", "r²SCAN": 1.09, "PBEsol": 1.08, "RPBE": 0.99}, {"member": "amorphous Ni₅₅W₄₅", "note": "In 6 of 6 places it took a host atom's site. Its record has doubts on 1 of 6 places.", "r²SCAN": 2.09, "PBEsol": 2.15, "RPBE": 1.93}, {"member": "amorphous Ni₆₀Nb₄₀", "note": "In 5 of 6 places it took a host atom's site.", "r²SCAN": 1.22, "PBEsol": 1.26, "RPBE": 1.11}, {"member": "amorphous Ni₈₀P₂₀"}, {"member": "amorphous Pd₇₈Cu₆Si₁₆", "note": "In 2 of 6 places it took a host atom's site. Its record has doubts on 2 of 6 places.", "RPBE": 0.66}, {"member": "amorphous Pd₈₀Si₂₀", "note": "In 4 of 6 places it took a host atom's site. Its record has doubts on 1 of 6 places.", "PBEsol": 1.14, "RPBE": 0.94}, {"member": "amorphous Ru₃₇Ta₃₇N₂₆", "r²SCAN": 1.6}, {"member": "amorphous Ru₄₆W₂₈N₂₆", "note": "In 3 of 6 places it took a host atom's site. Its record has doubts on 1 of 6 places.", "r²SCAN": 1.83, "PBEsol": 2.0, "RPBE": 1.71}, {"member": "amorphous Ru₅₀Ta₅₀", "note": "In 4 of 6 places it took a host atom's site.", "PBEsol": 1.39, "RPBE": 1.27}, {"member": "amorphous Ru₅₀Ti₅₀", "note": "In 3 of 6 places it took a host atom's site. Its record has doubts on 1 of 6 places.", "r²SCAN": 1.18, "PBEsol": 1.26, "RPBE": 1.09}, {"member": "amorphous Ru₅₀Zr₅₀", "note": "In 2 of 6 places it took a host atom's site.", "r²SCAN": 1.02, "PBEsol": 1.02, "RPBE": 0.92}, {"member": "amorphous Ru₇₀Ta₃₀", "note": "In 2 of 6 places it took a host atom's site.", "r²SCAN": 1.96, "PBEsol": 2.05, "RPBE": 1.83}, {"member": "amorphous Ru₇₂B₂₈", "note": "In 3 of 6 places it took a host atom's site. Its record has doubts on 1 of 6 places.", "r²SCAN": 2.39, "PBEsol": 2.47}, {"member": "amorphous Ru₈₀P₂₀", "note": "In 4 of 6 places it took a host atom's site. Its record has doubts on 1 of 6 places.", "r²SCAN": 1.61, "PBEsol": 1.71, "RPBE": 1.5}, {"member": "amorphous TaB₂", "note": "In 5 of 6 places it took a host atom's site. Its record has doubts on 1 of 6 places.", "PBEsol": 2.17, "RPBE": 2.0}, {"member": "amorphous TaC", "note": "In 1 of 6 places it took a host atom's site. Its record has doubts on 4 of 6 places.", "r²SCAN": 1.27, "RPBE": 1.18}, {"member": "amorphous TaN", "note": "Its record has doubts on 2 of 6 places.", "r²SCAN": 3.05, "PBEsol": 3.14, "RPBE": 2.84}, {"member": "amorphous Ta₂N", "note": "In 2 of 6 places it took a host atom's site. Its record has doubts on 3 of 6 places.", "r²SCAN": 1.71, "RPBE": 1.54}, {"member": "amorphous Ta₃₆Si₁₄N₅₀", "note": "Its record has doubts on 5 of 6 places.", "PBEsol": 1.24, "RPBE": 1.22}, {"member": "amorphous Ta₃₉Al₁₄N₄₇", "note": "In 1 of 6 places it took a host atom's site.", "PBEsol": 1.47, "RPBE": 1.29}, {"member": "amorphous Ta₄N", "note": "In 1 of 6 places it took a host atom's site. Its record has doubts on 1 of 6 places.", "r²SCAN": 2.31, "RPBE": 2.13}, {"member": "amorphous Ta₄N₅", "note": "Its record has doubts on 1 of 6 places.", "PBEsol": 1.91, "RPBE": 1.93}, {"member": "amorphous Ta₄₀W₃₅Si₂₅", "note": "In 3 of 6 places it took a host atom's site. Its record has doubts on 1 of 6 places.", "r²SCAN": 1.2, "PBEsol": 1.22, "RPBE": 1.08}, {"member": "amorphous Ta₅₀C₂₅N₂₅", "note": "Its record has doubts on 2 of 6 places.", "PBEsol": 2.01, "RPBE": 1.9}, {"member": "amorphous Ta₅₀N₃₂O₁₈", "r²SCAN": 2.61, "PBEsol": 2.47, "RPBE": 2.47}, {"member": "amorphous Ta₅₀Si₂₀N₃₀", "note": "In 3 of 6 places it took a host atom's site. Its record has doubts on 2 of 6 places.", "r²SCAN": 1.84, "PBEsol": 1.77, "RPBE": 1.69}, {"member": "amorphous Ta₇₅Si₂₅", "note": "In 2 of 6 places it took a host atom's site. Its record has doubts on 1 of 6 places.", "r²SCAN": 1.18, "PBEsol": 1.13, "RPBE": 1.06}, {"member": "amorphous TiB₂", "note": "In 2 of 6 places it took a host atom's site. Its record has doubts on 4 of 6 places.", "r²SCAN": 2.43, "PBEsol": 2.53, "RPBE": 2.33}, {"member": "amorphous TiN", "note": "Its record has doubts on 3 of 4 places.", "r²SCAN": 2.2, "PBEsol": 2.1, "RPBE": 1.98}, {"member": "amorphous TiSi", "note": "In 1 of 6 places it took a host atom's site.", "r²SCAN": 0.99, "PBEsol": 0.95, "RPBE": 0.88}, {"member": "amorphous Ti₃₅Al₁₅N₅₀", "note": "In 2 of 6 places it took a host atom's site. Its record has doubts on 2 of 6 places.", "PBEsol": 2.27, "RPBE": 2.16}, {"member": "amorphous Ti₃₅Si₂₂N₄₃"}, {"member": "amorphous Ti₃₇Al₂₇C₃₆", "note": "In 3 of 6 places it took a host atom's site. Its record has doubts on 1 of 6 places.", "r²SCAN": 0.93, "PBEsol": 0.89, "RPBE": 0.84}, {"member": "amorphous Ti₃₈B₂₅N₃₇", "r²SCAN": 1.46, "RPBE": 1.35}, {"member": "amorphous Ti₄₂C₁₇N₄₁", "note": "Its record has doubts on 1 of 6 places.", "r²SCAN": 1.17, "PBEsol": 1.14, "RPBE": 1.01}, {"member": "amorphous Ti₄₂Si₈N₅₀", "note": "Its record has doubts on 1 of 6 places.", "r²SCAN": 1.88, "PBEsol": 1.7, "RPBE": 1.61}, {"member": "amorphous Ti₄₇N₃₃O₂₀", "note": "In 1 of 6 places it took a host atom's site. Its record has doubts on 1 of 6 places.", "r²SCAN": 1.51, "PBEsol": 1.47, "RPBE": 1.47}, {"member": "amorphous Ti₆₀Ni₄₀"}, {"member": "amorphous VN"}, {"member": "amorphous WN", "note": "Its record has doubts on 2 of 6 places.", "r²SCAN": 1.7, "PBEsol": 1.82, "RPBE": 1.62}, {"member": "amorphous WSi₂", "note": "In 2 of 6 places it took a host atom's site. Its record has doubts on 1 of 6 places.", "PBEsol": 1.12, "RPBE": 0.96}, {"member": "amorphous W₂C", "note": "Its record has doubts on 2 of 6 places.", "PBEsol": 2.28}, {"member": "amorphous W₂N", "note": "In 2 of 6 places it took a host atom's site. Its record has doubts on 3 of 6 places.", "r²SCAN": 2.24, "PBEsol": 2.15, "RPBE": 2.06}, {"member": "amorphous W₃₆Si₁₄N₅₀", "note": "Its record has doubts on 2 of 6 places.", "PBEsol": 1.2, "RPBE": 1.14}, {"member": "amorphous W₃₉Si₂₃N₃₈", "note": "In 1 of 6 places it took a host atom's site. Its record has doubts on 1 of 6 places.", "r²SCAN": 2.14, "RPBE": 1.91}, {"member": "amorphous W₄N", "note": "In 1 of 6 places it took a host atom's site. Its record has doubts on 1 of 6 places.", "r²SCAN": 2.1, "PBEsol": 2.05, "RPBE": 1.98}, {"member": "amorphous W₅₀Si₂₀N₃₀", "note": "In 3 of 6 places it took a host atom's site. Its record has doubts on 1 of 6 places.", "RPBE": 1.77}, {"member": "amorphous W₆₄B₂₀N₁₆", "note": "In 3 of 6 places it took a host atom's site. Its record has doubts on 2 of 6 places.", "r²SCAN": 2.07, "PBEsol": 2.07, "RPBE": 1.94}, {"member": "amorphous ZrB₂", "note": "In 2 of 6 places it took a host atom's site. Its record has doubts on 2 of 6 places.", "r²SCAN": 2.09, "PBEsol": 2.1, "RPBE": 1.97}, {"member": "amorphous Zr₄₁Si₁₁N₄₈", "r²SCAN": 0.96, "PBEsol": 0.85, "RPBE": 0.85}, {"member": "amorphous Zr₆₁Ni₃₉", "note": "In 2 of 6 places it took a host atom's site.", "r²SCAN": 0.89, "PBEsol": 0.91, "RPBE": 0.86}]}, {"quantity": "the mean energy at that hop's top, against the guest's element, in eV", "methods_and_checks": [{"for": ["amorphous Al₆₀Ti₄₀", "amorphous Co₅₀Ta₅₀", "amorphous Co₅₀Ti₅₀", "amorphous Co₅₀Zr₅₀", "amorphous Co₅₅W₄₅", "amorphous Co₈₉Zr₁₁", "amorphous Cu₅₀Ta₅₀", "amorphous Cu₅₀Zr₅₀", "amorphous Ir₄₅Ta₅₅", "amorphous Ni₅₀Ta₅₀", "amorphous Ni₅₀Zr₅₀", "amorphous Ni₅₅W₄₅", "amorphous Ni₆₀Nb₄₀", "amorphous Ru₅₀Ta₅₀", "amorphous Ru₅₀Ti₅₀", "amorphous Ru₅₀Zr₅₀", "amorphous Ru₇₀Ta₃₀", "amorphous Ti₆₀Ni₄₀", "amorphous Zr₆₁Ni₃₉"], "about": "Plane-wave PAW DFT, on paths that a learned potential proposed, in cells of 100 to 120 atoms that learned potentials quenched. The other methods are single points on them, and PBEsol's and RPBE's are scaled to their own volumes. This missed its check. In 16 scored cases in glasses of metals alone, the main method's mean barrier was on average 48% from the measured activation energy of diffusion (Hahn et al., 1987; Dörner and Mehrer, 1991; Sharma et al., 1994; Faupel et al., 2003; Rigoni et al., 2024), and too low in all, where our mark was 20%. So these single hops' barriers and rates shouldn't be taken for those of long-range diffusion. Changes between guests in one glass were off by a mean of 0.18 eV, or 65% of their measured size, and 8 of the 8 over 0.3 eV had the right sign. Ag's mean barrier in CuZr was 32% over a doubtful measurement that we had set aside beforehand. No solution energy was checked. Sites differ, so in nitrides and carbides a case's mean solution energy has a standard error of about 0.24 eV (34% of its typical size), and its mean barrier one of 0.23 eV (18%). In other hosts those are 0.16 eV (26%) and 0.18 eV (16%)."}, {"for": ["amorphous Co₂₀Fe₆₀B₂₀", "amorphous Co₆₉W₁₄P₁₇", "amorphous Fe₄₀Ni₄₀B₂₀", "amorphous Ni₈₀P₂₀", "amorphous Pd₇₈Cu₆Si₁₆", "amorphous Pd₈₀Si₂₀", "amorphous Ru₇₂B₂₈", "amorphous Ru₈₀P₂₀"], "about": "Plane-wave PAW DFT, on paths that a learned potential proposed, in cells of 100 to 120 atoms that learned potentials quenched. The other methods are single points on them, and PBEsol's and RPBE's are scaled to their own volumes. This missed its check. In 16 scored cases in Pd–Cu–Si and Fe–Ni–B glasses, the main method's mean barrier was on average 58% from the measured activation energy of diffusion (as tabulated by Faupel et al., Rev. Mod. Phys., 2003), and too low in all, where our mark was 25%. So these single hops' barriers and rates shouldn't be taken for those of long-range diffusion. Changes between guests in one glass were off by a mean of 0.84 eV, or 95% of their measured size, and 29 of the 45 over 0.3 eV had the right sign. No solution energy was checked. Sites differ, so in nitrides and carbides a case's mean solution energy has a standard error of about 0.24 eV (34% of its typical size), and its mean barrier one of 0.23 eV (18%). In other hosts those are 0.16 eV (26%) and 0.18 eV (16%)."}, {"for": ["amorphous Hf₄₁Si₁₁N₄₈", "amorphous MoN", "amorphous Mo₂C", "amorphous Mo₃₆Si₁₈N₄₆", "amorphous NbN", "amorphous Ru₃₇Ta₃₇N₂₆", "amorphous Ru₄₆W₂₈N₂₆", "amorphous TaB₂", "amorphous TaC", "amorphous TaN", "amorphous Ta₂N", "amorphous Ta₃₆Si₁₄N₅₀", "amorphous Ta₃₉Al₁₄N₄₇", "amorphous Ta₄N", "amorphous Ta₄N₅", "amorphous Ta₄₀W₃₅Si₂₅", "amorphous Ta₅₀C₂₅N₂₅", "amorphous Ta₅₀N₃₂O₁₈", "amorphous Ta₅₀Si₂₀N₃₀", "amorphous Ta₇₅Si₂₅", "amorphous TiB₂", "amorphous TiN", "amorphous TiSi", "amorphous Ti₃₅Al₁₅N₅₀", "amorphous Ti₃₅Si₂₂N₄₃", "amorphous Ti₃₇Al₂₇C₃₆", "amorphous Ti₃₈B₂₅N₃₇", "amorphous Ti₄₂C₁₇N₄₁", "amorphous Ti₄₂Si₈N₅₀", "amorphous Ti₄₇N₃₃O₂₀", "amorphous VN", "amorphous WN", "amorphous WSi₂", "amorphous W₂C", "amorphous W₂N", "amorphous W₃₆Si₁₄N₅₀", "amorphous W₃₉Si₂₃N₃₈", "amorphous W₄N", "amorphous W₅₀Si₂₀N₃₀", "amorphous W₆₄B₂₀N₁₆", "amorphous ZrB₂", "amorphous Zr₄₁Si₁₁N₄₈"], "about": "Plane-wave PAW DFT, on paths that a learned potential proposed, in cells of 100 to 120 atoms that learned potentials quenched. The other methods are single points on them, and PBEsol's and RPBE's are scaled to their own volumes. This missed its check. It rests on three loose measurements of Cu's activation energy, with a mark of 25% on average. The last probably includes the energy of solution, and our mean top over the element is 58% under it. We found no value that we could use for amorphous Ta–N, Ta–Si–N, Ti–Si–N, W–N or a carbide. In 32 scored cases in metallic glasses the same barrier was on average 53% off, and too low in all. So these single hops' barriers and rates shouldn't be taken for those of long-range diffusion. No solution energy was checked. Sites differ, so in nitrides and carbides a case's mean solution energy has a standard error of about 0.24 eV (34% of its typical size), and its mean barrier one of 0.23 eV (18%). In other hosts those are 0.16 eV (26%) and 0.18 eV (16%)."}]}]}